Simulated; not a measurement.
{"formula": "C6H16MgO8", "space_group": "P2_1/c", "property": "Bader charges", "method": {"name": "r²SCAN+rVV10, with Bader's analysis of the density", "program": "our DFT code", "known_error": "In our tests on over 100 crystals, our DFT code's and VASP's mean charges of an element differed by 0.01 e in the median, and by about 0.3 e at most, in perchlorates, where our DFT code's match a calculation with all the electrons."}, "notes": ["Sites are numbered by element in the order of the structure's list, and are given only where an element's atoms differ by 0.05 e or more.", "A Bader charge is not an oxidation state: in a salt it's usually smaller, and in an alloy it also counts how the atoms share the space.", "Our own script averages the atoms' charges, and gives any maximum of the density on a bond between two like atoms of a non-metal or metalloid to those atoms.", "The remaining notes are on the crystal's structure and ground state.", "The gap in r²SCAN+rVV10 is typically 20 to 30% too narrow, by our tests."], "structure": {"cell": {"a": 4.682, "b": 9.566, "c": 11.75, "beta": 99.72}, "sites": [["Mg", "2a", 0, 0, 0], ["H", "4e", 0.1261, 0.1967, 0.8785], ["H", "4e", 0.1859, 0.6922, 0.3532], ["H", "4e", 0.2213, 0.0558, 0.4281], ["H", "4e", 0.2735, 0.6168, 0.9769], ["H", "4e", 0.3336, 0.1517, 0.6363], ["H", "4e", 0.4135, 0.1794, 0.9752], ["H", "4e", 0.345, 0.5254, 0.1771], ["H", "4e", 0.4052, 0.5649, 0.3743], ["C", "4e", 0.2971, 0.5957, 0.7402], ["C", "4e", 0.3863, 0.5253, 0.9502], ["C", "4e", 0.4779, 0.0615, 0.6557], ["O", "4e", 0.11, 0.6883, 0.7484], ["O", "4e", 0.203, 0.1802, 0.9613], ["O", "4e", 0.2585, 0.617, 0.4088], ["O", "4e", 0.3035, 0.5279, 0.6475]], "relaxed_in": "r²SCAN+rVV10", "starting_structure": "a measured one from the Crystallography Open Database"}, "values": {"mean_charges_e": {"Mg": 1.78, "H": 0.33, "C": 0.57, "O": -1.31}, "charges_of_unlike_sites_e": {"H1": 0.64, "H2": 0.65, "H3": 0.01, "H4": 0.01, "H5": 0.06, "H6": 0.62, "H7": 0.02, "H8": 0.64, "C1": 1.68, "C2": 0.03, "C3": 0.0, "O1": -1.28, "O2": -1.3, "O3": -1.33, "O4": -1.34}, "mean_basin_volumes_Å3": {"Mg": 4.6, "H": 4.3, "C": 7.3, "O": 16.8}}, "ground_state": {"method": "r²SCAN+rVV10", "program": "our DFT code", "energy_above_hull_meV_per_atom": 50, "magnetic_order": "none"}, "notes_on_the_results": {"notes": ["The basins leave out 3% of the cell, where the density is under 0.001 electrons per bohr³.", "The remaining notes are on the crystal's structure and ground state.", "Its volume ends 6% smaller than in the measured structure from which it began. The calculation leaves out thermal and zero-point expansion."]}, "run_times": {"this_property": ["Our DFT code, r²SCAN+rVV10 single point with Bader charges (62 atoms, 84 k-points): 26 s on 16 vCPUs (AMD EPYC)."]}}